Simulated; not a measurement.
{"formula": "Zr3SiO8", "space_group": "I-42m", "property": "point defect", "of": {"defect": "interstitial Si"}, "method": {"name": "HSE06 supercell at one k-point, with the atoms held where r²SCAN left them after a search in PBEsol, and corrected for its size", "program": "VASP 6.6.1, with our DFT code for the band gap and the permittivities, and pydefect 0.10.1 for the correction", "known_error": "This sort of defect wasn't checked systematically, but donors' levels deeper than 0.1 eV were 0.3 eV from measured ones on average, and anion vacancies' 0.5 eV."}, "notes": ["Charges from +4 to 0 were calculated, in a supercell of 96 atoms whose images lie 9.9 Å apart. There, at one mean-value k-point, away from Γ, VASP relaxed 19 defect structures with PBEsol, and then, with r²SCAN, the best at each charge that the defect held. A relaxation stops, often at its first step in the second functional, once it is predicted to gain under 4 meV more in the first or 8 meV in the second, and that gain is counted. One that runs out of steps may have up to 50 meV left. The size correction (after Kumagai and Oba) uses a static permittivity of 16 to 24 by axis.", "Only its likeliest places were calculated, so a lower one may have been missed. Only the nearest neighbours are listed, so longer bonds may be left out.", "The remaining notes are on the crystal's structure and ground state.", "The gap in r²SCAN is typically 20 to 30% too narrow, by our tests."], "caution": "Some of these results are doubtful; see the notes after them.", "values": {"host_band_gap_eV": 5.66, "stable_charges": [4, 2, 0], "further_charges_may_be_stable": true, "transition_levels": [{"charges": "+4/+2", "above_valence_band_eV": 4.38, "below_conduction_band_eV": 1.28}, {"charges": "+2/0", "above_valence_band_eV": 4.52, "below_conduction_band_eV": 1.14}]}, "structure": {"cell": {"a": 4.966, "c": 10.455}, "sites": [["Zr", "2a", 0, 0, 0], ["Zr", "4d", 0, 0.5, 0.25], ["Si", "2b", 0, 0, 0.5], ["O", "8i", 0.1893, 0.1893, 0.1613], ["O", "8i", 0.201, 0.201, 0.4161]], "relaxed_in": "r²SCAN", "starting_structure": "a calculated one from the Open Quantum Materials Database"}, "ground_state": {"method": "r²SCAN", "program": "our DFT code", "energy_above_hull_meV_per_atom": 47, "magnetic_order": "none"}, "notes_on_the_results": {"notes": ["VASP then ran HSE06 on five of the defect's structures and on the perfect cell, with the atoms held. Those are the states that were stable in r²SCAN or might become so, and the hybrid hasn't tested any other charge. The valence-band top is the perfect cell's highest level, moved by r²SCAN's step from its k-point to the true top, and the gap of 5.7 eV is HSE06's by our DFT code.", "As the Fermi level rises through the gap, the defect's charge goes from +4 to +2, then 0. (+4/+2) lies 4.38 eV above the valence-band top and 1.28 eV below the conduction-band bottom. It takes more than one electron at once (negative U), and there the charge +3 lies 0.66 eV higher. (+2/0) lies 4.52 eV above the valence-band top and 1.14 eV below the conduction-band bottom. It takes more than one electron at once (negative U), and there the charge +1 lies 0.35 eV higher. No negative state was found to be stable in the gap.", "Counting from the valence-band top, the study from r²SCAN's energies, in the same gap, has (+4/+2) at 4.32 eV; (+2/0) at 4.54 eV.", "At a charge of +2, it has 5 O at 1.74 to 1.83 Å. At a charge of 0, it has 2 O at 1.67 to 1.84 Å, and one O atom has moved 1.4 Å away from it. At a charge of +4, it has 6 O at 1.74 to 1.84 Å.", "No run was made at a negative charge, since the search stops where PBEsol shows no level of the defect's own for more electrons, so such a state isn't ruled out. Not every starting structure settled in the search for a distortion that traps an electron at a charge of +4, so a lower state at a charge of +3 may have been missed.", "HSE06 often makes so wide a gap too narrow, by a few tenths of an eV or, in the widest, by over 2 eV, so levels may lie further from one edge or both than is given, and one just inside the true gap may be missed."]}, "run_times": {"this_property": ["Our DFT code, r²SCAN single point (12 atoms, 75 k-points): 5 s on 4 vCPUs (Intel Xeon 6975P-C).", "Our DFT code, HSE06 single point with band energies (12 atoms, 75 k-points, bands at 4 k-points): 84 s on 16 vCPUs (AMD EPYC).", "Our DFT code, r²SCAN single point with band energies (12 atoms, 147 k-points, bands at 4 k-points): 6 s on 4 vCPUs (Intel Xeon 6975P-C).", "Our DFT code, r²SCAN DFPT Γ-point phonons, permittivity and Born charges with their ground state (12 atoms, 75 k-points, further k-points of its own for the field's response): 13 s on 16 vCPUs (AMD EPYC).", "pydefect, finite-size charge corrections, 29 runs: 2 to 7 s each on 4 vCPUs, summing to 88 s.", "Its runs, timed or not, include those on the perfect crystal, and the semilocal search for the defect's structures."]}}